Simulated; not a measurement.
{"formula": "La3MgAlSe7", "space_group": "P6_3", "property": "electric field gradients and quadrupole couplings", "method": {"name": "r²SCAN+rVV10", "program": "dft", "known_error": "In our tests on 74 crystals, 83 quadrupole couplings of various elements lay typically 10% from the measured ones, and within 25% four times in five, though small ones can be far off."}, "notes": ["The gradients are for atoms at rest. Vzz is the tensor's principal value of largest size. A coupling is the size of eQVzz/h, for the isotope's tabulated quadrupole moment Q (Stone, IAEA, INDC(NDS)-0833, 2021). A site's number counts its element's sites in the structure's order.", "The remaining notes are on the crystal's structure and ground state.", "The gap in r²SCAN+rVV10 is typically 20 to 30% too narrow, by our tests."], "caution": "Some of these results are doubtful; see the notes after them.", "values": {"sites": {"La": {"Vzz_1e21_V_per_m2": -8.38, "asymmetry": 0.91, "isotope": "139La", "quadrupole_coupling_size_MHz": 41.8, "highest_NQR_line_MHz": 8.15}, "Mg": {"Vzz_1e21_V_per_m2": -0.041, "asymmetry": 0.0, "isotope": "25Mg", "quadrupole_coupling_size_MHz": 0.197, "highest_NQR_line_MHz": 0.059}, "Al": {"Vzz_1e21_V_per_m2": -0.078, "asymmetry": 0.0, "Vzz_axis": "along c (towards a neighbouring Se)", "isotope": "27Al", "quadrupole_coupling_size_MHz": 0.276, "highest_NQR_line_MHz": 0.083}, "Se1": {"Vzz_1e21_V_per_m2": 10.1, "asymmetry": 0.0}, "Se2": {"Vzz_1e21_V_per_m2": 10.2, "asymmetry": 0.08}, "Se3": {"Vzz_1e21_V_per_m2": 3.85, "asymmetry": 0.94}}}, "structure": {"cell": {"a": 10.569, "c": 6.402}, "sites": [["La", "6c", 0.1482, 0.3764, 0], ["Mg", "2a", 0, 0, 0.2935], ["Al", "2b", "1/3", "2/3", 0.4159], ["Se", "2b", "1/3", "2/3", 0.7833], ["Se", "6c", 0.0945, 0.5738, 0.2728], ["Se", "6c", 0.0965, 0.2405, 0.5509]], "relaxed_in": "r²SCAN+rVV10", "starting_structure": "a guess, made by putting other elements into another crystal's structure, and relaxing or resizing it with learned potentials"}, "ground_state": {"method": "r²SCAN+rVV10", "program": "dft", "energy_above_hull_meV_per_atom": 0, "magnetic_order": "none"}, "notes_on_the_results": {"notes": ["By Löwdin's projections, Al's p orbital along the axis of Vzz holds 0.58 electrons, and the two across it 0.57 each on average. These counts move charge from anions to cations, so they compare only between sites with like neighbours, and to about 0.03 electron. In our tests an imbalance of under 0.2 electron followed the gradient poorly.", "Where the asymmetry is near 1, Vzz's sign and axis say little."]}, "run_times": {"this_property": ["r²SCAN+rVV10 single point with electric field gradients (24 atoms, 96 k-points): 24 s on 16 vCPUs (AMD EPYC).", "r²SCAN+rVV10 single point (24 atoms, 96 k-points): 35 s on 16 vCPUs (AMD EPYC).", "Together these used 16 vCPU-minutes."]}}